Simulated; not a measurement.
{"formula": "Ag3O4", "space_group": "P2_1/c", "property": "magnetic ordering temperature, exchange couplings and magnons", "method": {"name": "r²SCAN linear response, with a classical Monte Carlo", "program": "The DFT code and UppASD 6.0.2", "known_error": "Our tests had too few crystals with such spins to give its error, but a weak ferromagnet's temperature can be over ten times too high."}, "notes": ["These values belong to the calculated collinear order, which may well not be the real one, and another order would have others.", "The spins are turned slightly, with all the electrons free to relax, and the energy is mapped on E = −Σ J e·e over pairs of unit vectors, so a positive J favours parallel spins.", "The response is on a k-mesh of 504 points, with 152 empty bands and a smearing of 0.1 eV.", "The Curie–Weiss temperature is much rougher than an ordering temperature, and can have the wrong sign where couplings compete.", "An element's sites are numbered as they come in the structure.", "The remaining notes are on the crystal's structure and ground state.", "Without a U, r²SCAN can turn an insulating oxide or halide with moments into a metal.", "r²SCAN can give a metal moments that are too large, or that the real one lacks, and can choose the wrong order."], "caution": "Some of these results are doubtful; see the notes after them.", "values": {"curie_temperature_K": null}, "structure": {"cell": {"a": 3.629, "b": 9.211, "c": 5.679, "beta": 105.58}, "sites": [["Ag", "2a", 0, 0, 0], ["Ag", "4e", 0.2857, 0.1411, 0.5489], ["O", "4e", 0.0472, 0.19, 0.8291], ["O", "4e", 0.476, 0.0466, 0.2732]], "relaxed_in": "r²SCAN", "starting_structure": "a measured one from the Crystallography Open Database"}, "ground_state": {"method": "r²SCAN", "program": "dft", "energy_above_hull_meV_per_atom": 45, "magnetic_order": "ferromagnetic", "kind_of_order_is_decided_in_this_method": false}, "notes_on_the_results": {"notes": ["None of the figures below is given as a value, since its spins lie on molecules or small clusters, whose atoms turn together, and the model takes each atom for a spin of its own.", "An oxide or a halide without a gap is often a false metal, whose couplings can be far from the real crystal's.", "In this calculation it is a metal. Its spins are Ag2 0.17 and O2 0.11 μB, with what they induce around them. Divalent silver is like divalent copper, for which KCuF₃ came out over four times too warm, and it has hardly been tested here.", "The chief couplings in meV, each with the first atom's number of such neighbours: Ag2–O2 +4.35 (2 at 2.07 Å), +0.03 (1 at 3.06 Å), +1.02 (1 at 3.15 Å); O2–O2 +1.37 (1 at 2.68 Å), +0.34 (1 at 3.27 Å), −1.02 (1 at 4.07 Å), −0.07 (1 at 4.07 Å); Ag2–Ag2 +1.70 (1 at 3.15 Å), +1.73 (2 at 3.48 Å). They are chosen by strength, number and nearness, and the strongest left out is Ag2–O2 +0.77 (1 at 5.18 Å).", "All of one atom's couplings add up to: Ag2 +15.6, O2 +14.7 meV. The model fades them out between 7 and 14 Å, and each sum is of the faded ones, though the chief couplings are given whole. Couplings that aren't listed change these sums markedly.", "In the model this order is stable against every small turn, so no spiral, canting or other order lies lower.", "In a classical Monte Carlo (UppASD) it orders at 32 K, against 59 K in mean field. Moments this small change their size as they turn, which the model leaves out, so the temperatures may be wrong by a factor of two or more. The Curie–Weiss temperature is +55 K.", "Magnons, by UppASD's linear spin-wave theory without anisotropy: their band is 375 meV wide, and the stiffness D of ħω = Dq² is 132 meV Å², the geometric mean of three principal values that run from 23 to 350. That is an exchange stiffness A of 0.33 pJ/m. The higher magnons would be broadened by the electrons' spin flips.", "The remaining notes are on the crystal's structure and ground state.", "The magnetic order is undecided, since the lowest states are too close to rank with confidence."]}, "run_times": {"this_property": ["r²SCAN single point (14 atoms, 105 k-points, spin-polarised, light settings): 16 s on 4 vCPUs (AMD EPYC).", "r²SCAN single point with exchange couplings (14 atoms, 504 k-points, spin-polarised): 2.1 h on 16 vCPUs (AMD EPYC).", "UppASD, classical Heisenberg Monte Carlo temperature scan with the model's ground state and spin waves (8 spins and 1,990 couplings per cell, supercells of some thousands of spins): 27 s on 16 vCPUs (AMD EPYC).", "Together these used 33 vCPU-hours."]}}